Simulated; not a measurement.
{"formula": "C11H20Cl3NO3", "space_group": "P2_1", "property": "refractive index and optical absorption", "method": {"name": "r²SCAN+rVV10 by independent particles, moved to HSE06's gap, without excitons, local fields, phonons or spin–orbit coupling", "program": "dft", "known_error": "In our tests on three crystals of molecules or rare-gas atoms the refractive index was 6 to 9% too high, partly because their relaxed cells are denser than the measured ones."}, "notes": ["The onsets rest on HSE06's gap, which is too narrow in such crystals, and leave out excitons, which lower a real edge and so take back much of that error, or reverse it. In our two tests, that gap lay 0.3 and 0.4 eV above the measured edge of absorption.", "Coordinates of k are in the reciprocal axes of the conventional cell.", "The remaining notes are on the crystal's structure and ground state.", "In a crystal of molecules, the gap in r²SCAN+rVV10 was typically 35 to 45% narrower than by G₀W₀ in our tests."], "values": {"refractive_index_at_long_wavelengths": 1.6, "electronic_permittivity": 2.56, "refractive_index_at_589_nm": 1.61, "refractive_index_at_589_nm_by_polarisation": {"along c": 1.6, "along b": 1.61, "perpendicular to the bc plane": 1.64}, "birefringence_at_long_wavelengths": 0.037, "birefringence_at_589_nm": 0.039, "abbe_number": 62, "onset_of_direct_absorption_at_1_per_μm_eV": 5.91, "onset_above_band_gap_eV": 0.13, "onset_of_direct_absorption_at_10_per_μm_eV": 6.41, "direct_absorption_at_589_nm_per_μm": 0, "efficiency_of_an_ideal_solar_cell_0.5_μm_thick_by_direct_absorption_percent": 0.0}, "structure": {"cell": {"a": 6.316, "b": 14.17, "c": 8.105, "beta": 95.5}, "sites": [["C", "2a", 0.006, 0, 0.4322], ["C", "2a", 0.0156, 0.5369, 0.0408], ["C", "2a", 0.038, 0.4637, 0.7452], ["C", "2a", 0.051, 0.132, 0.8921], ["C", "2a", 0.1277, 0.8709, 0.0309], ["C", "2a", 0.1316, 0.8931, 0.2145], ["C", "2a", 0.1506, 0.9614, 0.9322], ["C", "2a", 0.2371, 0.5128, 0.1212], ["C", "2a", 0.2612, 0.422, 0.7675], ["C", "2a", 0.4287, 0.2416, 0.4062], ["C", "2a", 0.4819, 0.6713, 0.7215], ["H", "2a", -0.0023, 0.9406, 0.5169], ["H", "2a", 0.0219, 0.3354, 0.0127], ["H", "2a", 0.0701, 0.6855, 0.0919], ["H", "2a", 0.0667, 0.1252, 0.7596], ["H", "2a", 0.1131, 0.5522, 0.5402], ["H", "2a", 0.1105, 0.8283, 0.2842], ["H", "2a", 0.1251, 0.0813, 0.1863], ["H", "2a", 0.1373, 0.5978, 0.831], ["H", "2a", 0.1415, 0.9455, 0.7997], ["H", "2a", 0.1636, 0.0321, 0.4527], ["H", "2a", 0.204, 0.1551, 0.9529], ["H", "2a", 0.2364, 0.5198, 0.2551], ["H", "2a", 0.2895, 0.9207, 0.256], ["H", "2a", 0.2885, 0.4415, 0.0961], ["H", "2a", 0.2788, 0.3754, 0.6626], ["H", "2a", 0.294, 0.3797, 0.8789], ["H", "2a", 0.3093, 0.9899, 0.9687], ["H", "2a", 0.2828, 0.7785, 0.9065], ["H", "2a", 0.3545, 0.5624, 0.0806], ["H", "2a", 0.3817, 0.4772, 0.7673], ["O", "2a", 0.3015, 0.8092, 0.0143], ["O", "2a", 0.2943, 0.6867, 0.7504], ["O", "2a", 0.3987, 0.1064, 0.2269], ["N", "2a", 0.0188, 0.5499, 0.8551], ["Cl", "2a", 0.1468, 0.2509, 0.3745], ["Cl", "2a", 0.4575, 0.8558, 0.6054], ["Cl", "2a", 0.4966, 0.6921, 0.3933]], "relaxed_in": "r²SCAN+rVV10", "starting_structure": "a measured one from the Crystallography Open Database"}, "ground_state": {"method": "r²SCAN+rVV10", "program": "dft", "energy_above_hull_meV_per_atom": 174, "magnetic_order": "none"}, "notes_on_the_results": {"notes": ["Every transition is moved up by 1.41 eV, which makes the least direct gap 5.79 eV, as in HSE06. That is also its band gap, to within 0.02 eV.", "The transition across r²SCAN+rVV10's least direct gap, at a point near k = (0.3, 0, −0.41), is weak: its Kane energy 2|p|²/m is 0.01 eV, as a mean over polarisations. That is summed over the 2 transitions within about 0.03 eV of the lowest. No transition at that point up to 3.0 eV higher has a mean Kane energy of 1 eV.", "Some polarisation reaches 1 per μm at 5.81 eV, and at 6.21 eV all of them do, a spread of 0.39 eV. The first polarisation lies along b and the last along b, 0° apart. In between, the strongest absorption falls back to 0.16 per μm, at 6.03 eV.", "Up to 13 eV, the mean ε₂, smoothed by 0.1 eV, has peaks of 0.67 at 7.1 eV, 1.1 at 7.5 eV, 1.0 at 8.9 eV and 4.3 at 12.1 eV."]}, "run_times": {"this_property": ["HSE06 single point with band energies (76 atoms, 8 k-points, bands at 6 k-points): 48 s on 32 vCPUs (Intel Xeon).", "r²SCAN+rVV10 single point with independent-particle optics (76 atoms, 24 k-points, 12-point k-mesh for the optics, 286 bands, k·p interpolation between the k-points): 1.7 min on 16 vCPUs (Intel Xeon).", "r²SCAN+rVV10 single point with independent-particle optics (76 atoms, 24 k-points, 1 k-point for the optics, 113 empty bands): 79 s on 16 vCPUs (Intel Xeon).", "Together these used 74 vCPU-minutes."]}}